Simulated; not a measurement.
{"formula": "CaCu3Ga2Sb2O12", "space_group": "Pn-3", "property": "magnetocrystalline anisotropy and orbital moments", "method": {"name": "r²SCAN with spin–orbit coupling, by second variation with a local stand-in for r²SCAN's exchange–correlation kernel in the spins' response", "program": "dft", "known_error": "Our tests hardly cover such a crystal, and so don't give its error."}, "notes": ["The crystal and its order are cubic, so to second order in the coupling no direction is favoured. The fourth-order constant that is left isn't calculated.", "Orbital moments are means over a site's atoms, within atomic spheres, in second variation, and positive where parallel to the atom's spin.", "The finest k-mesh has 27 points, with 224 empty bands and a smearing of 0.05 eV.", "The remaining notes are on the crystal's structure and ground state.", "In our tests on ten oxides and oxychlorides of divalent Cu, the gap in r²SCAN with a U missed measured ones by 0.4 eV on average, and was from 1.0 too narrow to 0.4 too wide.", "r²SCAN+U can choose the wrong magnetic order, or give one to a crystal that really has none."], "caution": "Some of these results are doubtful; see the notes after them.", "structure": {"origin_choice": 2, "cell": {"a": 7.459}, "sites": [["Ca", "2a", 0.25, 0.25, 0.25], ["Cu", "6d", 0.25, 0.75, 0.75], ["Ga", "4b", 0, 0, 0], ["Sb", "4c", 0.5, 0.5, 0.5], ["O", "24h", 0.0541, 0.5724, 0.7499]], "relaxed_in": "r²SCAN+U (U = 3 eV on Cu)", "starting_structure": "a calculated one from the Open Quantum Materials Database"}, "values": {"anisotropy_constant_MJ_per_m3": null, "spin_magnetisation_T": 0.17, "orbital_moments_μB": {"spins along a": {"Cu": 0.043}}}, "ground_state": {"method": "r²SCAN+U", "program": "dft", "energy_above_hull_meV_per_atom": 17, "magnetic_order": "ferromagnetic"}, "notes_on_the_results": {"notes": ["These values may be far off, even in sign, since it is an insulator whose Cu has 5 of one spin's d orbitals, and 4 of the other's, over 80% full.", "Spin–orbit coupling is added to the collinear state by second variation. In r²SCAN the spin moments within atomic spheres are Cu 0.68, O 0.08 μB. This calculation leaves out the U, so its moments and gap differ from the ground state's. Without spin–orbit coupling, and on a rough k-mesh, the gap is about 1.9 eV."]}, "run_times": {"this_property": ["r²SCAN single point with force-theorem magnetic anisotropy (40 atoms, 3×3×3 k-mesh, spin-polarised): 41 s on 16 vCPUs (AMD EPYC)."]}}